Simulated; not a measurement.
{"formula": "NiPdRhS4", "space_group": "Imma", "property": "electric field gradients and quadrupole couplings", "method": {"name": "r²SCAN", "program": "our DFT code", "known_error": "In our tests on 74 crystals, 83 quadrupole couplings of various elements lay typically 10% from the measured ones, and within 25% four times in five, though small ones can be far off."}, "notes": ["The gradients are for atoms at rest. Vzz is the tensor's principal value of largest size. A coupling is the size of eQVzz/h, for the isotope's tabulated quadrupole moment Q (Stone, IAEA, INDC(NDS)-0833, 2021). A site's number counts its element's sites in the structure's order.", "The gradient at Ni is less sure than the known error says. In our repeats of gradients over 0.3 × 10²¹ V/m² that passed our other checks, our DFT code's and VASP's sizes differed by over a quarter at 17 of 48 sites of Ni and 12 of 44 of Ir, against 4% of all others."], "caution": "Some of these results are doubtful; see the notes after them.", "structure": {"cell": {"a": 6.865, "b": 6.941, "c": 9.794}, "sites": [["Ni", "4c", 0.25, 0.25, 0.25], ["Pd", "4e", 0, 0.25, 0.6256], ["Rh", "4a", 0, 0, 0], ["S", "8h", 0, 0.0288, 0.2404], ["S", "8i", 0.229, 0.25, 0.0175]], "relaxed_in": "r²SCAN", "starting_structure": "a calculated one from the Alexandria database"}, "values": {"sites": {"Ni": {"Vzz_1e21_V_per_m2": -1.74, "asymmetry": 0.69, "isotope": "61Ni", "quadrupole_coupling_size_MHz": 6.8, "highest_NQR_line_MHz": 3.66}, "Pd": {"Vzz_1e21_V_per_m2": null}, "Rh": {"Vzz_1e21_V_per_m2": -3.11, "asymmetry": 0.01}, "S1": {"Vzz_1e21_V_per_m2": -2.7, "asymmetry": 0.94, "Vzz_axis": "at 75° to its shortest bond (to Ni)", "isotope": "33S", "quadrupole_coupling_size_MHz": 4.52, "highest_NQR_line_MHz": 2.57}, "S2": {"Vzz_1e21_V_per_m2": 3.43, "asymmetry": 0.33, "Vzz_axis": "at 33° to its shortest bond (to Ni)", "isotope": "33S", "quadrupole_coupling_size_MHz": 5.75, "highest_NQR_line_MHz": 2.93}}}, "ground_state": {"method": "r²SCAN", "program": "our DFT code", "energy_above_hull_meV_per_atom": 39, "magnetic_order": "none"}, "notes_on_the_results": {"notes": ["In 10²¹ V/m², Vzz comes out as +2.95 (asymmetry 0.94) at Pd. That isn't given as a value, since it's what is left of large parts that cancel, on which our codes have disagreed.", "By Löwdin's projections, S1's p orbital along the axis of Vzz holds 1.51 electrons, and the two across it 1.48 each on average; S2's p orbital along the axis of Vzz holds 1.45 electrons, and the two across it 1.49 each on average. These counts move charge from anions to cations, so they compare only between sites with like neighbours, and to about 0.03 electron. In our tests an imbalance of under 0.2 electron followed the gradient poorly.", "At Ni and Rh, a coarser mesh of k-points may change the gradient by up to a quarter, or by 0.04 × 10²¹ V/m² where it is small.", "Where the asymmetry is near 1, Vzz's sign and axis say little."]}, "run_times": {"this_property": ["Our DFT code, r²SCAN single point with electric field gradients, 2 runs (14 atoms): 14 s (7×7×7 k-mesh) and 22 s (800 k-points) on 16 vCPUs (AMD EPYC).", "Our DFT code, r²SCAN single point (14 atoms, 7×7×7 k-mesh): 18 s on 16 vCPUs (AMD EPYC).", "Together these used 14 vCPU-minutes."]}}